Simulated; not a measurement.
{"formula": "Zn3(PO4)2·4H2O", "space_group": "P-1", "property": "band gap", "method": {"name": "HSE06, without phonons or spin–orbit coupling, but for the values that name the coupling", "program": "dft"}, "notes": ["Coordinates of k are in the reciprocal axes of the conventional cell."], "caution": "The crystal's structure or ground state is in some doubt; see the notes after the results.", "structure": {"cell": {"a": 5.321, "b": 5.786, "c": 7.502, "alpha": 92.36, "beta": 95.9, "gamma": 90.2}, "sites": [["Zn", "1a", 0, 0, 0], ["Zn", "2i", 0.3027, 0.2449, 0.4033], ["H", "2i", 0.2388, 0.4062, 0.0337], ["H", "2i", 0.2514, 0.3044, 0.8353], ["H", "2i", 0.2518, 0.7735, 0.7631], ["H", "2i", 0.4059, 0.7711, 0.9538], ["P", "2i", 0.1709, 0.7442, 0.3677], ["O", "2i", 0.1099, 0.2837, 0.6062], ["O", "2i", 0.201, 0.9613, 0.2538], ["O", "2i", 0.234, 0.7651, 0.8923], ["O", "2i", 0.2625, 0.5289, 0.267], ["O", "2i", 0.2706, 0.2657, 0.9624], ["O", "2i", 0.3318, 0.7868, 0.5489]], "relaxed_in": "r²SCAN", "starting_structure": "a guess, made by putting other elements into another crystal's structure, and relaxing or resizing it with learned potentials"}, "values": {"band_gap_eV": 6.01, "gap_type": "indirect", "valence_top_at": "zone-boundary point k = (0.5, −0.5, 0)", "conduction_bottom_at": "Γ", "least_direct_gap_eV": 6.11, "least_direct_gap_at": "Γ", "band_gap_with_spin_orbit_eV": 6.01}, "ground_state": {"method": "r²SCAN", "program": "dft", "energy_above_hull_meV_per_atom": 0, "band_gap_eV": 4.7, "magnetic_order": "none"}, "notes_on_the_results": {"notes": ["Spin–orbit coupling doesn't change the gap in r²SCAN on this structure, and so is taken not to change HSE06's.", "The remaining notes are on the crystal's structure and ground state.", "Learned potentials relaxed some other structures of this formula and put them higher, and DFT didn't calculate them, so one may still be lower."], "on_the_method": {"known_error": "In our tests on 19 crystals other than halides to which it gave over 6 eV, HSE06 missed the measured gap, mostly an edge of absorption, by 0.65 eV on average, and was usually too narrow."}}, "run_times": {"this_property": ["HSE06 single point with band energies (25 atoms, 24 k-points, bands at 4 k-points): 20 s on 16 vCPUs (Intel Xeon).", "r²SCAN+SOC single point with band energies (25 atoms, 40 k-points, with a search for the band edges over many further k-points): 8 s on 16 vCPUs (AMD EPYC).", "Together these used 7.5 vCPU-minutes.", "Of these, the runs added for a study of the band edges with spin–orbit coupling (methods run: r²SCAN+SOC) used 2.1 vCPU-minutes.", "A calculation may also rest on runs that weren't added for it."]}}